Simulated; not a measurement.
{"formula": "OsS2", "space_group": "Pa-3", "property": "an insulator's quasiparticle gap, as photoemission measures it", "method": {"name": "G₀W₀, starting from the crystal as relaxed in r²SCAN", "program": "dft", "settings": {"start": "HSE06"}, "as_run": ["G₀W₀ from HSE06, by the DFT code, on the structure that r²SCAN relaxed in the DFT code, with the screening's full dependence on frequency and without spin–orbit coupling or phonons."], "by_quantity": ["band gap, least direct gap: G₀W₀ from HSE06"], "in_general": "One step of many-body perturbation theory corrects a starting functional's band edges for screened exchange and correlation. Excitons, phonons and spin–orbit coupling, which usually lower absorption edges, are left out. Started from r²SCAN it averaged 0.1 eV above 24 simple solids' measured gaps, and started from HSE06 0.3, scattering by 0.2. From r²SCAN, shallow filled d levels left gaps too narrow, by 1.4 eV in CuCl and 0.5 in ZnO, probably partly because our basis is incomplete. The DFT code calculates the quasiparticle levels. Our own scripts extrapolate them in plane waves and k-points, interpolate the corrections onto the crystal's denser bands, and for heavy atoms may estimate spin–orbit coupling from its effect in r²SCAN."}, "notes": ["G₀W₀ from HSE06, by the DFT code, on the structure that r²SCAN relaxed in the DFT code, with the screening's full dependence on frequency and without spin–orbit coupling or phonons."], "structure": {"cell": {"a": 5.638}, "sites": [["Os", "4a", 0, 0, 0], ["S", "8c", 0.385, 0.385, 0.385]], "relaxed_in": "r²SCAN", "starting_structure": "a measured one from the Crystallography Open Database"}, "values": {"band_gap_by_G₀W₀_from_HSE06_in_eV": 0.72, "least_direct_gap_by_G₀W₀_from_HSE06_in_eV": 1.11, "excess_of_the_least_direct_gap_over_the_band_gap_by_G₀W₀_from_HSE06_in_eV": 0.39}, "notes_on_the_results": {"notes": ["Band gap by G₀W₀: 0.72 eV, indirect, from a point near k = (0.45, 0, 0) to Γ. The least direct gap is 1.11 eV, at Γ. Here k is in the reciprocal axes of the conventional cell.", "In HSE06, G₀W₀'s two edge states lie 0.77 eV apart. With bare exact exchange in place of HSE06's exchange and correlation they would lie 5.7 eV apart, so screening takes back 5.0 eV. The quasiparticles' weights Z are 0.78 at the top and 0.81 at the bottom.", "Convergence: 54 k-points, with the screening and the empty bands cut off at 100 eV, give an unconverged 0.38 eV. Extrapolating the mesh, from 32 and 54 points, changes that by −0.01 eV. Extrapolating the basis, by runs with harder PAW files and cutoffs of up to 260 eV on a coarser mesh, and by a remainder that is fitted to higher cutoffs in small cells, changes it by +0.34 eV. The numerical error is about ±0.08 eV, mostly from the basis.", "Spin–orbit coupling narrows r²SCAN's gap by 0.07 eV."], "on_the_method": {"caveats": ["The numerical error is about ±0.08 eV, mostly from the basis."], "uncertainty_of_the_calculation": {"band gap": "0.08 eV"}}}, "run_times": {"this_calculation": ["G₀W₀@HSE06 quasiparticle energies with their ground state, 2 runs (12 atoms, 463 bands, 100 eV screening cutoff): 76 s (4 k-points) and 7.0 min (32 k-points) on 4 vCPUs (Intel Xeon).", "G₀W₀@HSE06 quasiparticle energies with their ground state, 4 runs (12 atoms): from 60 s (4 k-points, 494 bands, 105 eV screening cutoff) to 25 min (4 k-points, 1,762 bands, 260 eV screening cutoff) on 16 vCPUs (Intel Xeon), summing to 32 min.", "r²SCAN single point with band energies, 3 runs (12 atoms): from 4 s (128 k-points, bands at 8 k-points) to 5 s (5×5×5 k-mesh, bands at 8 k-points) on 4 vCPUs, summing to 14 s.", "r²SCAN+SOC single point with band energies (12 atoms, 5×5×5 k-mesh, with a search for the band edges over many further k-points): 6 s on one H100 GPU.", "r²SCAN+SOC single point with band energies (12 atoms, 5×5×5 k-mesh, bands at 8 k-points): 11 s on 16 vCPUs (AMD EPYC).", "Together these used 9.2 vCPU-hours and 6 s of an H100."]}}